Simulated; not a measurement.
{"formula": "TlInP2Se6", "space_group": "P-1", "property": "relaxed structure and ground state", "method": {"name": "vdW-DF2", "program": "VASP 6.6.1", "in_general": "The crystal is relaxed with density functional theory in VASP, a plane-wave PAW code, using vdW-DF2, a nonlocal van der Waals functional, with spin. DFT starts from a learned potential's guess (PET-MAD or PET-OMat) where that lies near the starting structure, and from the starting structure too where the guess goes far. A few collinear magnetic orders are tried wherever a moment survives, and the relaxation keeps the starting symmetry unless such an order lowers it. All this is at 0 K, for perfectly ordered crystals, without zero-point energy, spin–orbit coupling or a Hubbard U. VASP gives the energies, forces and stresses, and our own optimiser moves the atoms and the cell, with the stress corrected for the finite cutoff.", "caveats": ["Spin–orbit coupling, which is left out, may narrow or close this gap. In our tests on 202 insulators with thallium, pooled over methods from PBE and r²SCAN to hybrids and G₀W₀, it took 0.15 eV off the gap in the median, and up to 1.0."]}, "values": {"volume_Å3_per_atom": 30.65, "density_g_per_cm3": 4.63, "formation_energy_eV_per_atom": -0.245, "band_gap_eV": 0.89, "least_direct_gap_eV": 1.09, "magnetic_order": "none"}, "structure": {"cell": {"a": 6.793, "b": 7.979, "c": 12.703, "alpha": 100.04, "beta": 94.16, "gamma": 113.7}, "sites": [["Tl", "2i", 0.1901, 0.3295, 0.0421], ["In", "2i", 0.2928, 0.0652, 0.5924], ["P", "2i", 0.0654, 0.6583, 0.2951], ["P", "2i", 0.1969, 0.9509, 0.2448], ["Se", "2i", 0.0571, 0.2855, 0.5409], ["Se", "2i", 0.0944, 0.9788, 0.7761], ["Se", "2i", 0.1992, 0.5549, 0.8305], ["Se", "2i", 0.3215, 0.9246, 0.0897], ["Se", "2i", 0.3524, 0.5833, 0.3184], ["Se", "2i", 0.4641, 0.1577, 0.3881]], "relaxed_in": "vdW-DF2", "starting_structure": "a measured one from the Crystallography Open Database", "before_relaxation": {"space_group": "P-1", "cell": {"a": 6.431, "b": 7.5, "c": 12.124, "alpha": 100.55, "beta": 93.74, "gamma": 113.45}, "sites": [["Tl", "2i", 0.1888, 0.3281, 0.0387], ["In", "2i", 0.2938, 0.0696, 0.5937], ["P", "2i", 0.066, 0.6531, 0.2967], ["P", "2i", 0.1999, 0.946, 0.2467], ["Se", "2i", 0.0563, 0.285, 0.5373], ["Se", "2i", 0.0946, 0.9807, 0.7765], ["Se", "2i", 0.2043, 0.5604, 0.8306], ["Se", "2i", 0.329, 0.9095, 0.0897], ["Se", "2i", 0.3573, 0.5744, 0.3171], ["Se", "2i", 0.4689, 0.1586, 0.39]]}}, "measured": ["Measured at 175 K: a = 6.431 Å, b = 7.500 Å, c = 12.124 Å, α = 100.55°, β = 93.74° and γ = 113.45° (McGuire et al., Chemistry of Materials, 2005; COD 4000513). The relaxed volume is 17.6% larger. In the measured cell, the relaxed fractional coordinates put every atom within 0.14 Å of its measured place."], "notes_on_the_results": {"notes": ["Relaxed TlInP₂Se₆: space group P-1, 20 atoms in the primitive cell, 30.65 Å³ per atom, 4.63 g/cm³", "Neighbours: Tl has 8 Se at 3.36 to 4.01 Å [1 more Se at 4.38 Å]. In has 6 Se at 2.83 to 3.01 Å [InSe₆ octahedron, angles 81 to 102°]. P1 and P2 have 3 Se at 2.20 to 2.34 Å and 1 P at 2.36 Å. Se1 and Se6 have 1 P at 2.32 to 2.34 Å and 2 In at 2.90 to 3.01 Å. Se2 has 1 P at 2.27 Å, 1 In at 2.83 Å (P–Se–In 103°) and 2 Tl at 3.73 and 3.82 Å. Se3 has 1 P at 2.20 Å and 3 Tl (1 at 3.48, 1 at 3.54 and 1 at 4.01 Å). Se4 has 1 P at 2.21 Å and 2 Tl at 3.36 and 3.81 Å. Se5 has 1 P at 2.27 Å, 1 In at 2.83 Å (P–Se–In 103°) and 1 Tl at 3.58 Å. The shortest Tl–P distance is 4.03 Å.", "DFT ends in this structure both from the starting structure and from a learned potential's guess.", "Formation energy: −0.245 eV per atom, from hcp Tl (space group P6_3/mmc), tetragonal In (space group I4/mmm), black P (space group Cmce; measured enthalpies usually start from red P or else from white P, which lies higher) and trigonal Se (space group P3_121).", "Magnetism: no moments survive from a start with parallel spins.", "Band gap (vdW-DF2): 0.89 eV, indirect, from a point near k = (0.4, −0.21, 0.36) to the zone-boundary point k = (0, 0, 0.5). The least direct gap is 1.09 eV, at the zone-boundary point k = (0, 0, 0.5). Spin–orbit coupling, which is left out, may narrow or close this gap. In our tests on 202 insulators with thallium, pooled over methods from PBE and r²SCAN to hybrids and G₀W₀, it took 0.15 eV off the gap in the median, and up to 1.0. Here k is in the reciprocal axes of the conventional cell."]}, "run_times": {"this_calculation": ["VASP, vdW-DF2 single point, 2 runs (20 atoms, 12 k-points, spin-polarised, light settings): 2.1 to 11 min each on 32 vCPUs (AMD EPYC).", "The learned potential PET-OMat, finite-difference Hessian to precondition DFT's relaxation, 4 runs (20 atoms): 10 to 13 s each on 4 vCPUs (AMD EPYC), summing to 49 s.", "VASP, vdW-DF2 relaxation, 4 runs (20 atoms): from 2.4 min (6 k-points, 3 steps) to 22 min (12 k-points, 7 steps) on 32 vCPUs, summing to 43 min.", "VASP, vdW-DF2 single point with band energies (20 atoms, 40 k-points, bands at 221 k-points): 25 min on 32 vCPUs (AMD EPYC).", "Together these used 43 vCPU-hours."]}}